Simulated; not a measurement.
{"formula": "Na5AuP2", "space_group": "P6_3/mmc", "property": "effective masses", "method": {"name": "r²SCAN without spin–orbit coupling or phonons, as the bare bands' conductivity masses, averaged over each edge's carriers at 300 K", "program": "The DFT code and BoltzTraP2 26.3.1", "known_error": "In our tests against HSE06 with spin–orbit coupling, r²SCAN's mean masses were 8% off for the electrons of 12 semiconductors and 13% off for the holes of nine, which were mostly too light."}, "notes": ["A carrier's mass is the harmonic mean over directions.", "The distance to the next band is the least at one k-point, among the states within 0.1 eV of the edge.", "Spin–orbit coupling on its heavy atoms can change the masses markedly.", "Spin–orbit coupling splits a degenerate valence top, and can make the holes' density-of-states mass lighter."], "values": {"electron_mass_mₑ": 0.44, "electron_masses_by_direction_mₑ": {"in the ab plane": 0.55, "along c": 0.31}, "electron_density_of_states_mass_mₑ": 0.99, "effective_density_of_conduction_states_at_300_K_per_cm3": 2.5e+19, "conduction_bottom_at": "M", "distance_to_the_next_conduction_band_eV": 0.29, "hole_mass_mₑ": 1.8, "hole_masses_by_direction_mₑ": {"in the ab plane": 1.9, "along c": 1.6}, "hole_density_of_states_mass_mₑ": 3.3, "effective_density_of_valence_states_at_300_K_per_cm3": 1.5e+20, "valence_top_at": "Γ", "distance_to_the_next_valence_band_eV": 0.0}, "structure": {"cell": {"a": 4.98, "c": 17.349}, "sites": [["Na", "2c", "1/3", "2/3", 0.25], ["Na", "4e", 0, 0, 0.1374], ["Na", "4f", "1/3", "2/3", 0.051], ["Au", "2d", "1/3", "2/3", 0.75], ["P", "4f", "1/3", "2/3", 0.6139]], "relaxed_in": "r²SCAN", "starting_structure": "a calculated one, made by putting other elements into a structure from the Materials Project or the Crystallography Open Database and relaxing it with the learned potential PET-OMat"}, "ground_state": {"method": "r²SCAN", "program": "dft", "energy_above_hull_meV_per_atom": 0, "magnetic_order": "none"}, "notes_on_the_results": {"notes": ["Two bands meet at the valence top, to within 5 meV.", "The remaining notes are on the crystal's structure and ground state.", "At its size, the gap in r²SCAN is typically 20 to 40% too narrow, by our tests, and can be under half the real one."]}, "run_times": {"this_property": ["r²SCAN single point with band energies, 2 runs (16 atoms, 98 k-points): 7 s (bands at 5 k-points) and 24 s (bands at 24 k-points) on 4 vCPUs.", "r²SCAN single point with band energies, 4 runs (16 atoms, 98 k-points): from 11 s (bands at 144 k-points) to 41 s (bands at 320 k-points) on 16 vCPUs (Intel Xeon), summing to 93 s.", "BoltzTraP2, band interpolation and Boltzmann transport (16 atoms, 6 bands, 368 irreducible k-points): 17 s on 4 vCPUs (Intel Xeon).", "Together these used 28 vCPU-minutes."]}}